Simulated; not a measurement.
{"formula": "AgGaTe2", "space_group": "I-42d", "property": "sound speeds, the Debye temperature, and rough estimates of the thermal conductivity", "method": {"name": "Christoffel's equation for sound, starting from the crystal as relaxed in LDA", "program": "dft", "run_in": "LDA", "by_quantity": ["Debye temperature, longitudinal speed of sound, transverse speed of sound: LDA, from the elastic constants"], "in_general": "The elastic constants, from strained cells in the ground state's own method, give the speeds and the Debye temperature. Cahill's model gives the conductivity of a glass, and Slack's formula a rough one for the crystal, with no scattering calculated and the anharmonicity guessed from Poisson's ratio. In our test on 51 measured crystals, with r²SCAN's elastic constants, Slack's was typically off by a factor of 2.6, either way. The ground state's own program gives the stresses. Our own scripts fit the elastic constants to them, and apply the published formulas."}, "structure": {"cell": {"a": 6.193, "c": 12.027}, "sites": [["Ag", "4a", 0, 0, 0], ["Ga", "4b", 0, 0, 0.5], ["Te", "8d", 0.2623, 0.25, 0.125]], "relaxed_in": "LDA", "starting_structure": "a measured one from the Crystallography Open Database"}, "values": {"longitudinal_sound_speed_of_a_polycrystal_in_km/s": 3.61, "shear_sound_speed_of_a_polycrystal_in_km/s": 1.79, "Debye_mean_of_the_sound_speeds_in_km/s": 1.99, "highest_sound_speed_in_any_direction_in_km/s": 3.83, "lowest_sound_speed_in_any_direction_in_km/s": 1.4, "acoustic_impedance_of_a_polycrystal_in_MRayl": 22.5, "Debye_temperature_from_the_elastic_constants_in_K": 193, "least_lattice_thermal_conductivity_at_300_K_by_Cahill's_model_in_W/(m_K)": 0.41, "lattice_thermal_conductivity_at_300_K_by_Slack's_formula_in_W/(m_K)": 1.5}, "notes_on_the_results": {"notes": ["Sound, from the elastic constants by the DFT code's LDA: in a polycrystal 3.61 km/s lengthwise and 1.79 in shear, from a bulk modulus of 54.7 GPa, a shear modulus of 20.0 GPa and a density of 6.23 g/cm³. Its acoustic impedance is 22.5 MRayl.", "The three waves' speeds in km/s are 3.42, 2.13 and 2.08 along a; 3.32, 2.08 and 2.08 along c. Over all directions they range from 1.40 to 3.83.", "Debye temperature: 193 K, from a mean speed of 1.99 km/s, which is over the single crystal's directions and weights the slowest waves most.", "Cahill's model gives 0.41 W/(m K) at 300 K for the conductivity that its lattice would have as a glass, which is roughly the least that it could have.", "Slack's formula gives 1.5 W/(m K) at 300 K, for 8 atoms in the primitive cell and a Grüneisen parameter of 2.03, which is only guessed from Poisson's ratio, 0.34. No scattering of phonons was calculated."]}, "run_times": {"this_calculation": ["LDA relaxation in a fixed cell for the elastic constants, 4 runs (8 atoms, 11×11×11 k-mesh): from 51 s (5 steps) to 98 s (4 steps) on 16 vCPUs (AMD EPYC), summing to 5.0 min."]}}